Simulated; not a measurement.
{"formula": "NdTmS3", "space_group": "P2_1/m", "property": "electric field gradients and quadrupole couplings", "method": {"name": "r²SCAN", "program": "our DFT code", "known_error": "In our tests on 74 crystals, 83 quadrupole couplings of various elements lay typically 10% from the measured ones, and within 25% four times in five, though small ones can be far off."}, "notes": ["The gradients are for atoms at rest. Vzz is the tensor's principal value of largest size. A coupling is the size of eQVzz/h, for the isotope's tabulated quadrupole moment Q (Stone, IAEA, INDC(NDS)-0833, 2021). A site's number counts its element's sites in the structure's order.", "Any hyperfine field from the 4f moments of Nd and Tm is left out.", "The remaining notes are on the crystal's structure and ground state.", "A real form can lie above another if it is made at high pressure or temperature. DFT can also misrank two forms, as r²SCAN puts rutile above anatase, and hcp Co above bcc.", "Nd and Tm are calculated as trivalent, with their 4f electrons held in the core, so those moments and levels are left out. Their PAW files are pslibrary's, regenerated with an added f projector that was set by agreement with VASP.", "Tm's empty 4f level may really lie below the conduction band, and narrow the gap."], "caution": "Some of these results are doubtful; see the notes after them.", "structure": {"cell": {"a": 10.987, "b": 3.937, "c": 21.419, "beta": 101.37}, "sites": [["Nd", "2e", 0.0888, 0.25, 0.3631], ["Nd", "2e", 0.2015, 0.25, 0.0372], ["Nd", "2e", 0.307, 0.25, 0.2332], ["Nd", "2e", 0.6953, 0.25, 0.2663], ["Tm", "2e", 0.031, 0.25, 0.8514], ["Tm", "2e", 0.1805, 0.25, 0.5456], ["Tm", "2e", 0.4466, 0.25, 0.9165], ["Tm", "2e", 0.5226, 0.25, 0.5876], ["S", "2e", 0.0363, 0.25, 0.2289], ["S", "2e", 0.1267, 0.25, 0.663], ["S", "2e", 0.2549, 0.25, 0.8235], ["S", "2e", 0.364, 0.25, 0.4645], ["S", "2e", 0.4533, 0.25, 0.1344], ["S", "2e", 0.4955, 0.25, 0.7198], ["S", "2e", 0.6434, 0.25, 0.0139], ["S", "2e", 0.6575, 0.25, 0.4013], ["S", "2e", 0.7486, 0.25, 0.6731], ["S", "2e", 0.7964, 0.25, 0.865], ["S", "2e", 0.9152, 0.25, 0.537], ["S", "2e", 0.9417, 0.25, 0.0554]], "relaxed_in": "r²SCAN", "starting_structure": "a calculated one from the Materials Project"}, "values": {"sites": {"Nd1": {"Vzz_1e21_V_per_m2": null}, "Nd2": {"Vzz_1e21_V_per_m2": null}, "Nd3": {"Vzz_1e21_V_per_m2": null}, "Nd4": {"Vzz_1e21_V_per_m2": null}, "Tm1": {"Vzz_1e21_V_per_m2": null}, "Tm2": {"Vzz_1e21_V_per_m2": null}, "Tm3": {"Vzz_1e21_V_per_m2": null}, "Tm4": {"Vzz_1e21_V_per_m2": null}, "S1": {"Vzz_1e21_V_per_m2": -2.6, "asymmetry": 0.2, "Vzz_axis": "along b", "isotope": "33S", "quadrupole_coupling_size_MHz": 4.36, "highest_NQR_line_MHz": 2.19}, "S2": {"Vzz_1e21_V_per_m2": -3.72, "asymmetry": 0.37, "Vzz_axis": "along c (towards a neighbouring Tm)", "isotope": "33S", "quadrupole_coupling_size_MHz": 6.25, "highest_NQR_line_MHz": 3.2}, "S3": {"Vzz_1e21_V_per_m2": -2.43, "asymmetry": 0.97, "isotope": "33S", "quadrupole_coupling_size_MHz": 4.09, "highest_NQR_line_MHz": 2.34}, "S4": {"Vzz_1e21_V_per_m2": -3.33, "asymmetry": 0.47, "Vzz_axis": "along b", "isotope": "33S", "quadrupole_coupling_size_MHz": 5.59, "highest_NQR_line_MHz": 2.89}, "S5": {"Vzz_1e21_V_per_m2": -3.77, "asymmetry": 0.83, "Vzz_axis": "along b", "isotope": "33S", "quadrupole_coupling_size_MHz": 6.33, "highest_NQR_line_MHz": 3.51}, "S6": {"Vzz_1e21_V_per_m2": -2.32, "asymmetry": 0.41, "Vzz_axis": "along c (towards a neighbouring Tm)", "isotope": "33S", "quadrupole_coupling_size_MHz": 3.89, "highest_NQR_line_MHz": 2.0}, "S7": {"Vzz_1e21_V_per_m2": -4.01, "asymmetry": 0.28, "Vzz_axis": "towards a neighbouring Tm", "isotope": "33S", "quadrupole_coupling_size_MHz": 6.73, "highest_NQR_line_MHz": 3.41}, "S8": {"Vzz_1e21_V_per_m2": -3.37, "asymmetry": 0.21, "Vzz_axis": "at 69° to its shortest bond (to Tm)", "isotope": "33S", "quadrupole_coupling_size_MHz": 5.65, "highest_NQR_line_MHz": 2.84}, "S9": {"Vzz_1e21_V_per_m2": -2.43, "asymmetry": 0.73, "Vzz_axis": "towards a neighbouring Tm", "isotope": "33S", "quadrupole_coupling_size_MHz": 4.08, "highest_NQR_line_MHz": 2.21}, "S10": {"Vzz_1e21_V_per_m2": -5.23, "asymmetry": 0.18, "Vzz_axis": "along a (towards a neighbouring Tm)", "isotope": "33S", "quadrupole_coupling_size_MHz": 8.78, "highest_NQR_line_MHz": 4.41}, "S11": {"Vzz_1e21_V_per_m2": -2.54, "asymmetry": 0.57, "Vzz_axis": "along a (towards a neighbouring Tm)", "isotope": "33S", "quadrupole_coupling_size_MHz": 4.25, "highest_NQR_line_MHz": 2.24}, "S12": {"Vzz_1e21_V_per_m2": -2.24, "asymmetry": 0.44, "Vzz_axis": "towards a neighbouring Nd", "isotope": "33S", "quadrupole_coupling_size_MHz": 3.76, "highest_NQR_line_MHz": 1.94}}}, "ground_state": {"method": "r²SCAN", "program": "our DFT code", "energy_above_hull_meV_per_atom": 8, "magnetic_order_without_4f_moments": "none"}, "notes_on_the_results": {"notes": ["In 10²¹ V/m², Vzz comes out as +8.58 (asymmetry 0.15) at Nd1, +2.48 (asymmetry 0.62) at Nd2, −5.71 (asymmetry 0.86) at Nd3, +9.72 (asymmetry 0.38) at Nd4, −6.42 (asymmetry 0.94) at Tm1, −6.96 (asymmetry 0.20) at Tm2, −7.14 (asymmetry 0.98) at Tm3 and −6.3 (asymmetry 0.18) at Tm4. That isn't given as a value, since the 4f electrons are frozen as a round shell, which leaves out their own gradient.", "By Löwdin's projections, S10's p orbital along the axis of Vzz holds 1.66 electrons, and the two across it 1.56 each on average; S5's p orbital along the axis of Vzz holds 1.64 electrons, and the two across it 1.57 each on average; S7's p orbital along the axis of Vzz holds 1.65 electrons, and the two across it 1.58 each on average. These counts move charge from anions to cations, so they compare only between sites with like neighbours, and to about 0.03 electron. In our tests an imbalance of under 0.2 electron followed the gradient poorly.", "Where the asymmetry is near 1, Vzz's sign and axis say little.", "The remaining notes are on the crystal's structure and ground state.", "The crystal lies 8 meV per atom above another structure of this formula, one built by analogy with a form of NdLuS₃, in space group Cmcm.", "At its size, the gap in r²SCAN is typically 20 to 40% too narrow, by our tests, and can be under half the real one."]}, "run_times": {"this_property": ["Our DFT code, r²SCAN single point with electric field gradients (40 atoms, 48 k-points): 27 s on 16 vCPUs (AMD EPYC).", "Our DFT code, r²SCAN single point (40 atoms, 48 k-points): 43 s on 16 vCPUs (AMD EPYC).", "Together these used 19 vCPU-minutes."]}}